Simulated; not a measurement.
{"formula": "Ag2MnSnTe4", "space_group": "I-42m", "property": "refractive index and optical absorption", "method": {"name": "r²SCAN+rVV10 by independent particles, moved to HSE06's gap, without excitons, local fields, phonons or spin–orbit coupling", "program": "dft", "known_error": "In our test on PbTe, whose gap spin–orbit coupling nearly closes, this method falsely made it a solar cell of 28% efficiency."}, "notes": ["Spin–orbit coupling, which is left out, may change the gap and this spectrum.", "HSE06 can hold up moments and open a false gap in a compound that is really a metal, as many with one d electron or a mixed valence are.", "The onsets share the error of HSE06's gap. In our tests on eight chalcogenides of divalent manganese, HSE06 missed the measured gap by 0.3 eV on average, and was about 1 eV too narrow in the one oxide.", "The remaining notes are on the crystal's structure and ground state.", "The ground state's band edges weren't searched for again with spin–orbit coupling, so its gap with that may be too wide. The ground state's two gaps alone don't show whether spin–orbit coupling has inverted the bands.", "Without a U, the gap in r²SCAN+rVV10 of a compound with moments on an open d shell can be several times too narrow.", "With spin–orbit coupling a gap in r²SCAN+rVV10 is usually too narrow, unless the bands are inverted, so it needn't be nearer the real one than the gap without.", "r²SCAN+rVV10 can choose the wrong magnetic order, or give one to a crystal that really has none."], "caution": "Some of these results are doubtful; see the notes after them.", "structure": {"cell": {"a": 6.328, "c": 12.926}, "sites": [["Ag", "4d", 0, 0.5, 0.25], ["Mn", "2a", 0, 0, 0], ["Sn", "2b", 0, 0, 0.5], ["Te", "8i", 0.2464, 0.2464, 0.1252]], "relaxed_in": "r²SCAN+rVV10", "starting_structure": "a calculated one from the Materials Project"}, "values": {"refractive_index_at_long_wavelengths": 3.15, "electronic_permittivity": 9.94, "refractive_index_at_589_nm": 2.97, "refractive_index_at_589_nm_by_polarisation": {"across c": 2.92, "along c": 3.07}, "birefringence_at_long_wavelengths": 0.093, "birefringence_at_589_nm": 0.152, "abbe_number": null, "onset_of_direct_absorption_at_1_per_μm_eV": 0.81, "onset_above_band_gap_eV": 0.04, "onset_of_direct_absorption_at_10_per_μm_eV": 1.51, "direct_absorption_at_589_nm_per_μm": 14, "efficiency_of_an_ideal_solar_cell_0.5_μm_thick_by_direct_absorption_percent": 24.5}, "ground_state": {"method": "r²SCAN+rVV10", "program": "dft", "energy_above_hull_meV_per_atom": 44, "magnetic_order": "antiferromagnetic"}, "notes_on_the_results": {"notes": ["Spin–orbit coupling takes much of r²SCAN+rVV10's gap, so this spectrum, which lacks it, may be far from the real one.", "Every transition is moved up by 0.45 eV, which makes the least direct gap 0.77 eV, as in HSE06. That is also its band gap.", "The transition across r²SCAN+rVV10's least direct gap is allowed: its Kane energy 2|p|²/m is 1.99 eV, as a mean over polarisations (2.9 across c and 0.18 along c). That is summed over the 2 transitions within about 0.03 eV of the lowest. Another strong transition lies only 0.13 eV higher, and isn't counted.", "Some polarisation reaches 1 per μm at 0.78 eV, and at 0.90 eV all of them do, a spread of 0.12 eV. By axis, it is first reached at 0.79 eV across c and 0.89 eV along c.", "Up to 8 eV, the mean ε₂, smoothed, has peaks of 4.7 at 1.9 eV, 7.7 at 3.1 eV, 9.5 at 4.8 eV and 9.5 at 5.3 eV.", "Light of 589 nm lies above the direct gap, so the index there is the real part of a complex one, which we haven't tested and which can change fast with the wavelength. The mean index rises by 0.1836 from 656 to 486 nm, for an Abbe number of 10.7, which doesn't count, since the crystal absorbs at or near those wavelengths.", "Sunlight (AM1.5G) offers 56.3 mA/cm² above the band gap of 0.77 eV, of which a film 500 nm thick on a mirror, with no reflection at its front, absorbs 54.3. With only the radiative loss of a perfect absorber with that gap, a film's efficiency would be 24.5%. That is as uncertain as the absorption near the edge.", "The shift exceeds the gap that it corrects, so the strength of the absorption near the edge is uncertain. Where that absorption is strong, the index is uncertain too, even at long wavelengths. In a magnet one shift for all transitions is crude, and those within an ion's own shell, which colour many such crystals, are missing. If p, d or f levels of Te form a band edge, spin–orbit coupling mixes them, which can shrink the spread between polarisations.", "The order of its spins splits polarisations that the given structure makes alike, so the spread of the onsets is unsure, and the birefringence may owe something to that order."]}, "run_times": {"this_property": ["HSE06 single point with band energies (16 atoms, 25 k-points, bands at 4 k-points, spin-polarised): 87 s on 32 vCPUs (AMD EPYC).", "PBEsol+U single point, 2 runs (16 atoms, 9 k-points, spin-polarised): 11 to 18 s each on 4 vCPUs (AMD EPYC).", "PBEsol+U search for the lowest filling of the orbitals (16 atoms, 9 k-points, spin-polarised, light settings): 13 s on 4 vCPUs (AMD EPYC).", "HSE06 single point with band energies (16 atoms, 25 k-points, bands at 4 k-points, spin-polarised): 6.9 min on 32 vCPUs (AMD EPYC).", "r²SCAN+rVV10 single point with independent-particle optics, 2 runs (16 atoms, 256 k-points, spin-polarised): 3.5 min (1 k-point for the optics, 32 empty bands) and 91 min (100 empty bands) on 16 vCPUs (AMD EPYC).", "Together these used 30 vCPU-hours."]}}